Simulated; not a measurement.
{"formula": "PdPt", "space_group": "Pmmn", "property": "band gap", "method": {"name": "HSE06, without phonons or spin–orbit coupling", "program": "dft", "known_error": "In our tests HSE06 closed several narrow gaps, of up to 0.3 eV, and an optical one of 0.75 eV. A zero can also be false where the real crystal has a lower symmetry."}, "caution": "The crystal's structure or ground state is in some doubt; see the notes after the results.", "structure": {"origin_choice": 2, "cell": {"a": 2.773, "b": 3.933, "c": 5.548}, "sites": [["Pd", "2a", 0.25, 0.25, 0.1251], ["Pt", "2a", 0.25, 0.25, 0.6237]], "relaxed_in": "r²SCAN", "starting_structure": "a calculated one from the Alexandria database"}, "values": {"band_gap_eV": 0.0}, "ground_state": {"method": "r²SCAN", "program": "dft", "energy_above_hull_meV_per_atom": 15, "band_gap_eV": 0.0, "band_gap_with_spin_orbit_eV": 0.0, "magnetic_order": "ferromagnetic"}, "notes_on_the_results": {"notes": ["Neither spin has a gap at the Fermi level in HSE06.", "The remaining notes are on the crystal's structure and ground state.", "The crystal lies 15 meV per atom above another structure of this formula, one from the Materials Project in space group R-3m.", "DFT often gives a metal weak moments that the real one lacks, so this one's may not be real.", "The moments vanish in a run with spin–orbit coupling, so the magnetic order that is given may exist only without it."]}, "run_times": {"this_property": ["HSE06 single point with band energies (4 atoms, 256 k-points, bands at 10 k-points, spin-polarised): 19 s on 16 vCPUs (Intel Xeon).", "HSE06 single point (4 atoms, 256 k-points, spin-polarised): 9 s on 16 vCPUs (AMD EPYC).", "Together these used 7.5 vCPU-minutes."]}}